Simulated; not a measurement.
{"formula": "UNH", "space_group": "R-3m", "property": "plasma frequency and Fermi velocity", "method": {"name": "r²SCAN", "program": "The DFT code and BoltzTraP2 26.3.1", "known_error": "In our tests on 28 metals, its plasma frequencies missed the measured ones by 13% in the median and were mostly too high, most of all in the magnets Fe and FeSn, at 1.7 and 2.6 times the measured."}, "notes": ["BoltzTraP2 interpolated the bands from 663 irreducible k-points. The sums over the Fermi surface are at 300 K, without spin–orbit coupling. The plasma frequency is Drude's, unscreened. All electrons are taken to have one mean free path λ, which isn't calculated. Correlations that make electrons heavier are left out.", "In reality an actinide's 5f bands are much changed by spin–orbit coupling and by correlation, which are left out, so these figures are only a rough guide wherever those bands reach the Fermi level.", "These are the figures of the magnetic order that is given, and can change much with that order.", "The remaining notes are on the crystal's structure and ground state.", "A partly filled 5f shell has several states in r²SCAN, and a calculation can end in one that is up to 0.1 eV per atom above the lowest, with another gap and another ranking of the magnetic orders. In our tests, r²SCAN's volumes for metals with moments on uranium ran from 4% too small to 7% too large. In our tests against measurement, r²SCAN bound U₂N₃ too strongly, by 0.12 to 0.15 eV per atom, though it had UN's formation energy right.", "DFT can miss strong correlation in the 5f bands of uranium, so the real states at the Fermi level may be quite different.", "r²SCAN can give a metal moments that are too large, or that the real one lacks, and can choose the wrong order."], "caution": "The crystal's structure or ground state is in some doubt; see the notes after the results.", "values": {"plasma_frequency_eV": 1.25, "rms_fermi_velocity_1e5_m_per_s": 1.38, "resistivity_times_mean_free_path_1e-16_ohm_m2": 44.9, "lowest_plasma_frequency_eV": 1.17, "highest_plasma_frequency_eV": 1.41, "resistivity_times_mean_free_path_along_best_axis_1e-16_ohm_m2": 35.0, "resistivity_times_mean_free_path_along_worst_axis_1e-16_ohm_m2": 52.3, "spin_polarisation_of_current_percent": 100}, "structure": {"cell": {"a": 3.827, "c": 18.571}, "sites": [["U", "6c", 0, 0, 0.2427], ["N", "6c", 0, 0, 0.1172], ["H", "6c", 0, 0, 0.3699]], "relaxed_in": "r²SCAN", "starting_structure": "a calculated one, made by putting other elements into a structure from the Materials Project or the Crystallography Open Database and relaxing it with the learned potential PET-OMat"}, "ground_state": {"method": "r²SCAN", "program": "dft", "energy_above_hull_meV_per_atom": 0, "magnetic_order": "ferromagnetic"}, "notes_on_the_results": {"notes": ["The plasma frequency is 1.17 eV in the ab plane and 1.41 along c, with a root mean square of 1.25.", "The resistivity times λ is 52.3 × 10⁻¹⁶ Ω m² in the ab plane and 35.0 along c, with a harmonic mean of 44.9.", "The mean plasma frequency is 1.25 eV for the majority spin and 0.00 eV for the minority spin, which add in squares. In these sums the two spins have 0.41 and 0.00 states per eV and atom. With one relaxation time, the current's spin polarisation is 100%, in favour of the majority spin.", "The remaining notes are on the crystal's structure and ground state.", "The ground state's moments on uranium are the spins alone, without the orbital moments that spin–orbit coupling brings. The real moments on uranium, and their order, may be quite different, and in many such metals they vanish."]}, "run_times": {"this_property": ["r²SCAN single point with band energies, 5 runs (6 atoms, 1,323 k-points, spin-polarised): from 12 s (bands at 98 k-points) to 15 s (bands at 663 k-points) on 16 vCPUs (Intel Xeon), summing to 69 s.", "BoltzTraP2, band interpolation and Boltzmann transport, 3 runs (6 atoms, 7 bands): from 4 s (98 irreducible k-points) to 6 s (663 irreducible k-points) on 4 vCPUs (AMD EPYC), summing to 15 s.", "Together these used 19 vCPU-minutes."]}}